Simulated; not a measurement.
{"film": "NiSi", "face": "NiSi(111)", "precursor": "Ni(EtCp)2", "co_reactants": ["SiH3CH3"], "abbreviations": {"EtCpH": "1-ethylcyclopentadiene, C7H10", "EtCp": "ethylcyclopentadienyl, C7H9"}, "about": "A calculated cycle of thermal atomic layer deposition (ALD), in growth on one face of the film itself, so it says nothing of nucleation on another material. Its values are calculated, and use a measurement only where they say so. The precursor and the process may never have been tried, and volatility wasn't calculated. * marks an adsorbed species, (g) a gas and (s) a solid. Formulas show which atoms are joined, and no multiple bonds.", "caveat": "In rev-vdW-DF2's tests of this slab with Cl, CO and an adatom, a finer k-mesh than the energies' moved an energy of adsorption by up to 0.01 eV (0.8%), a wider cell (where the site was the same) by 0.009 eV (0.7%), and more held layers by 0.03 eV (2.3%), where the percentages are of those energies' mean size.", "series": ["Thermal ALD on NiSi(111) with SiH3CH3, in which the metal's precursor changes", "Thermal ALD on NiSi(111) from Ni(EtCp)2, in which the co-reactant changes", "Thermal ALD from Ni(EtCp)2 and SiH3CH3, in which the film or its face changes"], "conditions": "Ni(EtCp)2 at 10 Pa for 2 s, then SiH3CH3 at 100 Pa for 10 s, each followed by 5 s in vacuum.", "method": {"slab": "The slab was cut from the crystal at rev-vdW-DF2's lattice (a = 5.156, b = 3.364, c = 5.600 Å), and is 8.2 Å thick, with its lowest 57% of atoms held and Ni and Si outermost. In rev-vdW-DF2 it had the lowest surface energy, by only 1 to 3%, of 39 endings of 9 low-index faces that aren't polar, each in its smallest cell, at chemical potentials midway between those of the film's equilibria with its two neighbouring solids.", "dft": "Plane-wave PAW DFT in our DFT code. Each adsorbed fragment and each step was calculated alone on a slab about 11 to 14 Å wide. Learned potentials proposed poses and paths, and rev-vdW-DF2 gave the structures and the adsorbates' harmonic vibrations. r²SCAN+rVV10, optB88-vdW and RPBE are single points on those. optB88-vdW is close kin to rev-vdW-DF2, so their agreement shows little. RPBE has no dispersion, and can leave a molecule unbound on those structures, which acts as a false barrier to its landing, so its kinetics means little for bulky precursors.", "network": "The steps were listed by rule: the loss of each ligand, the scissions of small fragments, chosen transfers of H and of ligands, and the ways to volatile products. A step outside that list may be faster. A metal complex or silane that any of our cycles doses is taken only in the pose in which it lands, even where a step makes it on the face. Some have a form that is lower by 0.2 to about 2 eV, so such a step can be far too slow. A larger ligand breaks down only by the one or two routes that a rough search with the learned potential PET-MAD found easiest, and takes H in one order. That choice matters: for one Ru precursor, adding other cycles' carbon fragments cut the growth 7 to 600 times, and the precursor's own deposition thousands of times.", "rates": "Harmonic transition-state theory, on the adsorbates' own modes less a saddle's lowest, with those under 50 cm⁻¹ raised to that, and ideal gases with their full entropy. There's no tunnelling, and equivalent paths count once. Diffusion and a molecule's landing in its adsorbed state are assumed to have no barrier. An atom joins or leaves a solid, with no barrier, as a bare adatom. On a flat face a lone one usually lies well above the solid, so the last ligand may leave more easily at a real step or island. A metal atom can also do so with one of the face's O, as at a kink, and in a further run with one halogen. Either can give etching, which may or may not be real. Where DFT's layers of a compound film's own elements, or of Al or Zn, gather into islands, atoms also pass straight between those and the solids, which can speed etching as well as growth, though a step's values are a lone adatom's. Other atoms first have to leave theirs.", "simulation": "Our own mean-field rate equations, with 15 sites a nm² and nothing fitted to measurements, ran from the clean face for up to 100 cycles. Residues can go on building up for thousands, so even a growth that isn't marked as still changing may later fall, or stop. By-products never return, one with a metal, Si or B but no C or H leaves no faster than its vapour pressure in that functional allows (where it isn't also a reactant, and the calculated solids and 100 Pa of O2 can make it up; RPBE's is often many powers of ten above the others', and can give false etching), and the face keeps its structure. In a cycle, residues stay on top and block the face, and a solid that their chemical potentials favour is only noted. The precursor was also run by itself, on the steps that all its cycles on this face share, and once more with its metal's carbides, nitrides, oxides and phosphides free to grow and one atomic layer of the film within reach. Any carbon of its own can also become graphite, with no barrier, in a third such run, and in no other. In those three its own O, and its N except on a nitride, are crowded as its other fragments are. No other solid has a surface of its own, so the model can miss the growth of an oxide that ends a real window. The cycles ended sooner only where they repeated exactly, or were very slow to integrate. Any others are marked as still changing if their deposit varied by over 5% plus 0.005 atoms a nm² in the last 30, unless they swing. A swing's mean can depend on the time steps. The metal and each calculated compound of the film's two elements can grow, with no barrier to nucleation or to mixing, though a bare metal atom reaches a compound only through its pure solid, and one atomic layer of the earlier film can react in each cycle, or in the whole of a reactant's run by itself. Many windows rest on that depth. Si or B that nothing takes up stays adsorbed, so its dose limits itself by assumption. Bare foreign adatoms that are under 1e-20 a site name no solid, unless the face also holds islands of them, or bare carbon chains.", "crowding": "A fragment's binding weakens as in DFT's layers of it, or of one with the same two or more atoms other than H, and steeply beyond the densest, which a small cell can make too sharp for a large ligand. Any other, and NH3, is raised by the layer's spreading pressure times its van der Waals footprint, and if it's volatile by at most its binding. Any attraction in DFT's layers is left out, unless single atoms gather into islands. A gas with a calculated vapour pressure counts as volatile above 1e-4 Pa, a sharp switch that can itself start or stop the growth. Only this cycle's own layers lend their curves, so another cycle on this face may crowd the same fragment differently. A molecule that may lie on top of the layer takes almost no room, so one that evaporates slowly can pile up past a layer. A metal complex's saddle is raised as its reactants are, and any other by the mean of its two sides. There are no hydrogen bonds between unlike species, so NH3 and H2O are hindered too much. In 5678 of our rev-vdW-DF2 calculations of a fragment or a saddle in a layer of another, made after this rule was chosen, the mean rise was 0.52 eV, and 0.80 eV by this rule, whose mean error was 0.50 eV (77% of the rises' mean size). 40% of those layers were of O, CO, Cl or F, and 75% on pure metals. A full layer can jam, since a step's products need their whole size in it, which can give a false lack of growth. Growth can be very sensitive to those sizes: making one residue 7% smaller cut one cycle's a hundredfold, and giving fragments that differ only in H their own sizes, in place of one, moved some onsets by over 200 K, in several functionals alike. The model also assumes that H crowds only H, that bare metal atoms crowd only each other, that a co-reactant's own O, N, halogen, Si, B, Al or Zn species crowd only each other (but for O beside a halide or oxide precursor), and that all the rest crowd each other. In DFT's layers those groups do crowd each other. The assumption stands in for a real layer's defects and for reactions on top of it, so the groups' amounts can add up to more than a real face holds. One further run has a single group. Where a layer was calculated in two cells, and its lone fragment binds more strongly in the wider one than in the narrower, that gain is left out, as is any smaller repulsion."}, "checks_against_measurements": ["This model missed our pass mark against published processes (70% of each outcome right, and temperatures within 50 K, better than guessing their median and 75% in order). So did an earlier version, whose cases guided its changes. It ran at its own doses, on flat faces, and is fitted to no case, but wasn't built blind to any. Growth counted, self-limited or not, at any temperature that the paper tried, unless one foreign solid stayed favoured. The figures are rev-vdW-DF2's. Its new cases are too few for a pass. Of 6 processes that grew the metal, it grew it in 3, but all of those are just old cases with one more dose. In 6 that grew an oxide or a nitride, it grew no metal, but nothing else either. For 7 precursors, its temperatures of decomposition were a mean 219 K from the published ones (42% of the absolute temperature; +162 K with its sign), or 120 K (23%; +40 K) if their carbon can become graphite, against 85 K for guessing their median. Many of the published ones are only upper bounds, and one is disputed. On the old cases, which are no test of the changes, it grew the metal in 19 of the 24 that did (RPBE in 4, and rev-vdW-DF2 in 2 if every adsorbate crowds every other), and wrongly in 3 of the 11 that didn't. It was off by 78 K (16%; +58 K) in 18 lowest reported temperatures of growth, against 47 K for guessing, and by 267 K (50%; +255 K) in 8 of decomposition, or 126 K (24%; +37 K) with graphite, against 86 K. Temperatures outside 50 to 650 °C count as those ends, and without graphite 9 of the 15 precursors didn't decompose below 650 °C. Most of the processes that grew the metal burn the ligands of Ru, Rh or Ir, and none confirms the model's growth from a chloride, or of a silicide or an aluminide.", "Against the tabulated enthalpies of 26 whole reactions of 12 precursors (halides, carbonyls and RuO₄), for each molecule of precursor, the mean absolute error was 1.57 eV (47% of the mean size) in rev-vdW-DF2, 1.59 (47%) in r²SCAN+rVV10, 1.94 (57%) in optB88-vdW and 1.76 (52%) in RPBE. Every one was too far uphill in every method, so the methods' spread doesn't show this error. VASP repeated three of them in all but RPBE, and was a further 0.05 to 0.36 eV uphill (2% to 13% of the error). In rev-vdW-DF2, 93 differences between them of over 0.3 eV (5.1 on average) were 15% off, and 95% had the right sign. So rev-vdW-DF2 missed our pass mark (0.5 eV and 15%). For 3 that burn two precursors' ligands, the mean absolute error was 5.53 eV (8.9% of the mean size) in rev-vdW-DF2, 4.46 (7.1%) in r²SCAN+rVV10, 5.67 (9.1%) in optB88-vdW and 4.88 (7.8%) in RPBE. So rev-vdW-DF2 missed our pass mark (the same).", "Against 15 barriers of small molecules on Ru, Rh, Ir and NiAl, derived from measurements (three are those of functionals that match molecular beams, one of them RPBE), the mean absolute error was 0.41 eV (46% of the mean size) in rev-vdW-DF2, 0.50 (55%) in r²SCAN+rVV10, 0.35 (39%) in optB88-vdW and 0.16 (18%) in RPBE. On average rev-vdW-DF2 put the 7 from the gas 0.56 eV (77%) too low, the 5 splittings on the surface 0.29 eV (31%) too low and the 3 recombinations 0.28 eV (22%) too high. In rev-vdW-DF2, 29 differences between them of over 0.2 eV (0.87 on average) were 58% off, and 86% had the right sign. So rev-vdW-DF2 missed our pass mark (0.2 eV and 25%, with differences under 50% off and 85% right in sign). RPBE met it. Trends between faces are barely tested. No measured case had a halogen, a precursor or a large ligand, or was on Mo or a silicide.", "Against 9 binding energies of H, O and small molecules on Ru, Rh and Ir, derived from measurements, the mean absolute error was 0.33 eV (29% of the mean size) in rev-vdW-DF2, 0.49 (43%) in r²SCAN+rVV10, 0.33 (29%) in optB88-vdW and 0.29 (25%) in RPBE. In rev-vdW-DF2, all of them were too strong. RPBE's error is mostly that of NH₃ and two alkanes, which it binds too weakly or not at all. In rev-vdW-DF2, 7 differences between them of over 0.2 eV (0.61 on average) were 25% off, and 100% had the right sign. So rev-vdW-DF2 missed our pass mark (0.2 eV and 25%, with differences under 50% off and 85% right in sign). Trends between faces are barely tested. No measured case had a halogen, a precursor or a large ligand, or was on Mo or a compound."], "this_network": {"fragments": 71, "steps": {"with a saddle": 90, "with no saddle on their lowest proposed path": 2, "with an estimated top": 3}, "layers": 11}, "how_steps_are_given": "Each functional's list is the reaction energy and the barrier (electronic, in eV), and log10 of the rate constant per second at 200, 300 and 400 °C. All are for the bare face, and count from reactants that lie apart, so crowding changes them. A rate is the constant times each reactant's coverage, and a landing's is for one site at its dose's pressure. The bonds and the prefactor are rev-vdW-DF2's, and the prefactor goes with the electronic barrier at 300 °C. The lists of fastest steps rank only scissions, chosen transfers and desorption, and not additions or most other reverse steps, which may be faster.", "cycle": {"simulation": "rev-vdW-DF2's at 400 °C", "outcome": "no growth of NiSi, with solid C favoured", "route": "A closed route for one unit of film, which doesn't run at any useful rate. It's pieced together from the commonest steps in any of that simulation's cycles, with a preference for taking up a co-reactant and for ordinary by-products.", "net": {"reaction": "Ni(EtCp)2(g) + SiH3CH3(g) → NiSi(s) + 2 cyclo[C(CHCH3)CHCHCHCH](g) + 1/2 C2H4(g) + 3 H2(g)", "electronic energy, and free energy at 200, 300 and 400 °C with each gas at 1 bar, in eV": {"rev-vdW-DF2": [1.16, -1.43, -1.87, -2.32], "r²SCAN+rVV10": [1.96, -0.62, -1.06, -1.52], "optB88-vdW": [1.26, -1.33, -1.77, -2.22], "RPBE": [1.01, -1.57, -2.01, -2.47]}, "agreement": "The functionals agree on the sign at 300 °C, where they differ by up to 0.95 eV, or 57% of its mean size.", "by_other_methods": {"about": "Enthalpy at 298 K, partly from measurement. The gases and the solid's free atoms are in each method, in Gaussians, with rev-vdW-DF2's vibrations. The atoms condense by their elements' measured enthalpies of sublimation (CRC Handbook, 2000), and a compound forms from its elements in rev-vdW-DF2. It has no spin–orbit coupling, whose lowering of a heavy atom would put deposition further downhill. No rate or simulation uses it. Against the tabulated enthalpies of 12 reductions of gaseous halides and oxides by H₂, the mean absolute error was 0.46 eV (20% of the mean size) in ωB97M-V, 0.55 (23%) in ωB97M(2) and 0.35 (15%) in CCSD(T). So ωB97M-V missed our pass mark (0.5 eV and 15%). On the 26 reactions by which the slabs' methods were checked, the mean absolute error was 0.72 eV (21% of the mean size) in ωB97M-V, 0.85 (25%) in ωB97M(2) and 0.32 (9.4%) in CCSD(T). On the 3 that burn ligands, the mean absolute error was 1.68 eV (2.7% of the mean size) in ωB97M-V, 1.68 (2.7%) in ωB97M(2) and 0.32 (2.1%) in CCSD(T) (on the 1 that gave a value). No scored case had Rh or Ir. The double hybrid ωB97M(2) can break down on Ni and Co complexes: it gives 4.0 eV for Ni(CO)4 → Ni + 4 CO, over twice CCSD(T)'s 1.9. No scored case had Co.", "enthalpy_at_25_°C_eV": {"ωB97M-V": 1.3, "ωB97M(2)": 2.19}}}, "doses": [{"dose": "Ni(EtCp)2", "sum": "Ni(EtCp)2(g) + Si* → NiSi(s) + 2 cyclo[C(CHCH3)CHCHCHCH](g) + H2(g)", "steps": [{"step": "Ni(EtCp)2(g) → Ni(EtCp)2*", "rev-vdW-DF2": [-2.15, 0.0, 3.7, 3.7, 3.6], "r²SCAN+rVV10": [-2.03, 0.0, 3.7, 3.7, 3.6], "optB88-vdW": [-2.21, 0.0, 3.7, 3.7, 3.6], "RPBE": [-0.59, 0.0, 1.8, 0.9, 0.3]}, {"step": "Ni(EtCp)2* → Ni(cyclo[C(CHCH3)CHCHCHCH])(EtCp)* + H*", "rev-vdW-DF2": [-1.63, 0.95, 4.9, 6.5, 7.6], "r²SCAN+rVV10": [-1.93, 1.0, 4.3, 6.0, 7.2], "optB88-vdW": [-1.55, 0.94, 4.9, 6.5, 7.6], "RPBE": [-0.31, 0.81, 6.3, 7.6, 8.5], "bonds_at_the_saddle": "C–H 1.68 Å", "log10_prefactor": 14.8}, {"step": "Ni(cyclo[C(CHCH3)CHCHCHCH])(EtCp)* → Ni(EtCp)* + cyclo[C(CHCH3)CHCHCHCH]*", "rev-vdW-DF2": [-1.09, 8.9, 9.8, 10.5], "r²SCAN+rVV10": [-1.11, 0.67, 7.1, 8.4, 9.3], "optB88-vdW": [-1.11, 0.32, 10.8, 11.5, 11.9], "RPBE": [-1.63, 0.0, 13.0, 13.1, 13.1], "bonds_at_the_saddle": "Ni–C 2.87 Å", "log10_prefactor": 14.3}, {"step": "Ni(EtCp)* → Ni(cyclo[C(CHCH3)CHCHCHCH])* + H*", "rev-vdW-DF2": [-0.65, 0.71, 6.5, 7.6, 8.4], "r²SCAN+rVV10": [-0.82, 0.72, 6.5, 7.6, 8.4], "optB88-vdW": [-0.63, 0.7, 6.6, 7.7, 8.5], "RPBE": [-0.5, 0.73, 6.4, 7.5, 8.3], "bonds_at_the_saddle": "C–H 1.80 Å", "log10_prefactor": 13.9}, {"step": "Ni(cyclo[C(CHCH3)CHCHCHCH])* → Ni* + cyclo[C(CHCH3)CHCHCHCH]*", "rev-vdW-DF2": [0.47, 1.0, 1.8, 3.7, 5.0], "r²SCAN+rVV10": [0.54, 1.02, 1.7, 3.5, 4.9], "optB88-vdW": [0.46, 0.99, 2.0, 3.8, 5.1], "RPBE": [0.53, 1.18, 0.0, 2.1, 3.7], "bonds_at_the_saddle": "Ni–C 2.14 Å", "log10_prefactor": 12.5}, {"step": "cyclo[C(CHCH3)CHCHCHCH]* → cyclo[C(CHCH3)CHCHCHCH](g)", "times": "2", "rev-vdW-DF2": [2.38, 2.38, -5.8, -1.5, 1.5], "r²SCAN+rVV10": [2.71, 2.71, -9.3, -4.4, -1.0], "optB88-vdW": [2.36, 2.36, -5.5, -1.3, 1.7], "RPBE": [0.95, 0.95, 9.5, 11.1, 12.2], "log10_prefactor": 19.5}, {"step": "2 H* → H2*", "rev-vdW-DF2": [1.15, 1.33, -0.4, 2.0, 3.7], "r²SCAN+rVV10": [1.43, 1.52, -2.3, 0.4, 2.3], "optB88-vdW": [1.15, 1.39, -1.0, 1.5, 3.2], "RPBE": [1.08, 1.35, -0.6, 1.8, 3.5], "bonds_at_the_saddle": "H–H 0.88 Å", "log10_prefactor": 13.7}, {"step": "H2* → H2(g)", "rev-vdW-DF2": [0.07, 0.07, 10.9, 10.9, 10.8], "r²SCAN+rVV10": [0.06, 0.06, 11.0, 11.0, 10.9], "optB88-vdW": [0.08, 0.08, 10.7, 10.7, 10.7], "RPBE": [-0.02, 0.0, 11.8, 11.6, 11.4], "log10_prefactor": 11.5}, {"step": "Ni* → Ni(s)", "reaction_energy_eV": {"optB88-vdW": 0.49, "RPBE": 0.59}}, {"step": "Ni(s) + Si* → NiSi(s)", "reaction_energy_eV": {"rev-vdW-DF2": -0.52, "r²SCAN+rVV10": -0.36, "RPBE": -0.45}}]}, {"dose": "SiH3CH3", "sum": "SiH3CH3(g) → 1/2 C2H4(g) + 2 H2(g) + Si*", "steps": [{"step": "SiH3CH3(g) → SiH3CH3*", "rev-vdW-DF2": [-0.38, 0.0, 5.1, 5.0, 5.0], "r²SCAN+rVV10": [-0.42, 0.0, 5.1, 5.0, 5.0], "optB88-vdW": [-0.42, 0.0, 5.1, 5.0, 5.0], "RPBE": [0.15, 0.15, 1.3, 1.8, 2.2]}, {"step": "SiH3CH3* → SiH2CH3* + H*", "rev-vdW-DF2": [-1.2, 0.18, 9.9, 10.2, 10.4], "r²SCAN+rVV10": [-1.39, 0.12, 10.5, 10.7, 10.9], "optB88-vdW": [-1.19, 0.28, 8.8, 9.3, 9.6], "RPBE": [-1.16, 0.33, 8.3, 8.9, 9.3], "bonds_at_the_saddle": "Si–H 1.78 Å", "log10_prefactor": 11.8}, {"step": "SiH2CH3* → SiHCH3* + H*", "rev-vdW-DF2": [-0.46, 0.4, 8.7, 9.4, 9.9], "r²SCAN+rVV10": [-0.58, 0.31, 9.7, 10.2, 10.6], "optB88-vdW": [-0.41, 0.54, 7.3, 8.2, 8.9], "RPBE": [-0.43, 0.47, 8.0, 8.8, 9.4], "bonds_at_the_saddle": "Si–H 2.17 Å", "log10_prefactor": 12.9}, {"step": "SiHCH3* → SiCH3* + H*", "rev-vdW-DF2": [-0.91, 0.32, 9.9, 10.4, 10.8], "r²SCAN+rVV10": [-1.14, 0.23, 10.7, 11.1, 11.4], "optB88-vdW": [-0.8, 0.47, 8.2, 9.1, 9.6], "RPBE": [-0.86, 0.33, 9.7, 10.3, 10.7], "bonds_at_the_saddle": "Si–H 1.85 Å", "log10_prefactor": 13.2}, {"step": "SiCH3* → CH3* + Si*", "rev-vdW-DF2": [-0.27, 1.18, 0.0, 2.1, 3.6], "r²SCAN+rVV10": [-0.33, 1.14, 0.4, 2.5, 3.9], "optB88-vdW": [-0.27, 1.29, -1.2, 1.2, 2.8], "RPBE": [-0.22, 1.28, -1.1, 1.2, 2.9], "bonds_at_the_saddle": "C–Si 2.24 Å", "log10_prefactor": 12.5}, {"step": "CH3* → CH2* + H*", "rev-vdW-DF2": [0.17, 1.48, -2.2, 0.3, 2.1], "r²SCAN+rVV10": [0.06, 1.51, -2.5, 0.0, 1.9], "optB88-vdW": [0.18, 1.56, -3.1, -0.4, 1.5], "RPBE": [0.32, 1.59, -3.3, -0.6, 1.3], "bonds_at_the_saddle": "C–H 1.87 Å", "log10_prefactor": 13.3}, {"step": "CH2* → CH* + H*", "rev-vdW-DF2": [0.02, 1.29, 1.1, 3.2, 4.7], "r²SCAN+rVV10": [-0.02, 1.37, 0.2, 2.5, 4.1], "optB88-vdW": [0.04, 1.3, 0.9, 3.1, 4.7], "RPBE": [0.05, 0.8, 3.0, 4.6], "bonds_at_the_saddle": "C–H 1.76 Å", "log10_prefactor": 14.6}, {"step": "2 CH* → C2H2*", "times": "1/2", "rev-vdW-DF2": [-0.19, 1.48, -3.1, -0.3, 1.6], "r²SCAN+rVV10": [-0.15, 1.59, -4.2, -1.2, 0.9], "optB88-vdW": [-0.2, 1.5, -3.3, -0.5, 1.5], "RPBE": [-0.3, 1.45, -2.7, 0.0, 1.9], "bonds_at_the_saddle": "C–C 2.11 Å", "log10_prefactor": 12.7}, {"step": "C2H2* + H* → CH2CH*", "times": "1/2", "rev-vdW-DF2": [-0.23, 1.06, 2.0, 3.9, 5.3], "r²SCAN+rVV10": [-0.15, 1.23, 0.3, 2.5, 4.1], "optB88-vdW": [-0.24, 1.14, 1.2, 3.3, 4.7], "RPBE": [-0.23, 1.26, -0.1, 2.2, 3.8], "bonds_at_the_saddle": "C–H 1.83 Å", "log10_prefactor": 13.3}, {"step": "CH2CH* + H* → C2H4*", "times": "1/2", "rev-vdW-DF2": [0.35, 1.72, -4.4, -1.3, 0.9], "r²SCAN+rVV10": [0.5, 1.9, -6.4, -2.9, -0.4], "optB88-vdW": [0.34, 1.72, -4.4, -1.3, 0.9], "RPBE": [0.27, 1.77, -5.0, -1.7, 0.5], "bonds_at_the_saddle": "C–H 1.88 Å", "log10_prefactor": 13.9}, {"step": "C2H4* → C2H4(g)", "times": "1/2", "rev-vdW-DF2": [1.76, 1.76, -0.8, 2.3, 4.5], "r²SCAN+rVV10": [2.01, 2.01, -3.6, 0.0, 2.5], "optB88-vdW": [1.74, 1.74, -0.6, 2.5, 4.6], "RPBE": [1.14, 1.14, 5.7, 7.7, 9.1], "log10_prefactor": 17.7}, {"step": "2 H* → H2*", "times": "2", "values": "as above"}, {"step": "H2* → H2(g)", "times": "2", "values": "as above"}]}]}, "competing_reactions": {"fastest_steps_of_each_reactant_and_ligand": {"Ni(EtCp)2*": [{"step": "Ni(EtCp)2* → Ni(cyclo[C(CHCH3)CHCHCHCH])(EtCp)* + H*", "values": "as above"}, {"step": "Ni(EtCp)2* → Ni(EtCp)* + (EtCp)*", "note": "Its top isn't a converged saddle, but is held where a learned potential's was.", "rev-vdW-DF2": [-2.84, 4.9, 6.2, 7.1], "r²SCAN+rVV10": [-3.13, 0.49, 7.8, 8.5, 9.1], "optB88-vdW": [-2.74, 0.78, 4.8, 6.1, 7.0], "RPBE": [-2.06, 1.32, -1.0, 1.3, 2.9], "log10_prefactor": 12.9}, {"step": "Ni(EtCp)2* → Ni(EtCp)2(g)", "rev-vdW-DF2": [2.15, 2.15, -1.7, 2.1, 4.8], "r²SCAN+rVV10": [2.03, 2.03, -0.4, 3.2, 5.7], "optB88-vdW": [2.21, 2.21, -2.4, 1.6, 4.3], "RPBE": [0.59, 0.59, 13.0, 13.1, 13.1], "log10_prefactor": 21.0}], "SiH3CH3*": [{"step": "SiH3CH3* → SiH3CH3(g)", "rev-vdW-DF2": [0.38, 0.38, 11.1, 11.7, 12.0], "r²SCAN+rVV10": [0.42, 0.42, 10.7, 11.3, 11.7], "optB88-vdW": [0.42, 0.42, 10.7, 11.3, 11.8], "RPBE": [-0.15, 0.0, 13.0, 13.1, 13.1], "log10_prefactor": 15.0}, {"step": "SiH3CH3* → SiH2CH3* + H*", "values": "as above"}, {"step": "SiH3CH3* → SiH3* + CH3*", "rev-vdW-DF2": [-1.2, -2.2, 0.2, 1.9], "r²SCAN+rVV10": [-1.39, 1.28, -1.9, 0.5, 2.1], "optB88-vdW": [-1.2, 1.41, -3.3, -0.7, 1.1], "RPBE": [-1.14, 1.51, -4.4, -1.6, 0.3], "bonds_at_the_saddle": "C–Si 2.21 Å", "log10_prefactor": 11.7}], "(EtCp)*": [{"step": "(EtCp)* → cyclo[C(CHCH3)CHCHCHCH]* + H*", "rev-vdW-DF2": [0.12, 1.3, 1.0, 3.1, 4.7], "r²SCAN+rVV10": [0.09, 1.44, -0.4, 1.9, 3.6], "optB88-vdW": [0.08, 1.36, 0.4, 2.7, 4.2], "RPBE": [0.12, 1.44, -0.4, 2.0, 3.7], "bonds_at_the_saddle": "C–H 2.04 Å", "log10_prefactor": 14.6}]}, "the_precursor_alone": {"about": "One dose and purge of the precursor on the clean face at 400 °C, in rev-vdW-DF2's simulation.", "gases_given_off_less_taken_up_per_nm2": {"cyclo[C(CHCH3)CHCHCHCH](g)": 47, "H2(g)": 24, "Ni(EtCp)2(g)": -24, "EtCpH(g)": 0.0059}, "left_on_each_nm2": {"Ni*": 7.6, "Ni(cyclo[C(CHCH3)CHCHCHCH])*": 2.3}, "one_of_its_routes": "Ni(EtCp)2(g) → Ni* + 2 cyclo[C(CHCH3)CHCHCHCH](g) + H2(g)", "steps": [{"step": "Ni(EtCp)2(g) → Ni(EtCp)2*", "values": "as above"}, {"step": "Ni(EtCp)2* → Ni(cyclo[C(CHCH3)CHCHCHCH])(EtCp)* + H*", "values": "as above"}, {"step": "Ni(cyclo[C(CHCH3)CHCHCHCH])(EtCp)* → Ni(EtCp)* + cyclo[C(CHCH3)CHCHCHCH]*", "values": "as above"}, {"step": "Ni(EtCp)* → Ni(cyclo[C(CHCH3)CHCHCHCH])* + H*", "values": "as above"}, {"step": "Ni(cyclo[C(CHCH3)CHCHCHCH])* → Ni* + cyclo[C(CHCH3)CHCHCHCH]*", "values": "as above"}, {"step": "cyclo[C(CHCH3)CHCHCHCH]* → cyclo[C(CHCH3)CHCHCHCH](g)", "times": "2", "values": "as above"}, {"step": "2 H* → H2*", "values": "as above"}, {"step": "H2* → H2(g)", "values": "as above"}]}, "by_thermodynamics": {"about": "Each reactant's most favourable overall reaction by itself or with the film, whatever its rate, among the calculated solids and this network's gases, by rev-vdW-DF2's free energy at 300 °C.", "Ni(EtCp)2": {"reaction": "29 NiSi(s) + Ni(EtCp)2(g) → 15 Ni2Si(s) + 14 SiC(s) + 9 H2(g)", "electronic energy, and free energy at 200, 300 and 400 °C with each gas at 1 bar, in eV": {"rev-vdW-DF2": [-4.05, -9.72, -10.52, -11.3], "r²SCAN+rVV10": [-5.34, -11.01, -11.81, -12.59], "optB88-vdW": [-5.09, -10.76, -11.56, -12.34], "RPBE": [-0.19, -5.87, -6.67, -7.44]}, "agreement": "The functionals agree on the sign at 300 °C, where they differ by up to 5.14 eV, or 51% of its mean size."}, "SiH3CH3": {"reaction": "SiH3CH3(g) → SiC(s) + 3 H2(g)", "electronic energy, and free energy at 200, 300 and 400 °C with each gas at 1 bar, in eV": {"rev-vdW-DF2": [-0.01, -1.2, -1.38, -1.57], "r²SCAN+rVV10": [0.08, -1.11, -1.29, -1.48], "optB88-vdW": [0.03, -1.17, -1.35, -1.53], "RPBE": [0.6, -0.59, -0.77, -0.96]}, "agreement": "The functionals agree on the sign at 300 °C, where they differ by up to 0.61 eV, or 51% of its mean size."}}, "decomposition_in_the_gas": {"method": "Single points in Gaussian bases in our DFT code, on PBE0-D3(BJ) structures, for the single steps that a search with the learned potential OrbMol-v2 found likeliest. Saddles have transition-state theory's rates, and bonds that break without one a ceiling, from rejoining at every collision. The rates are for 10 Pa of the vapour in 100 Pa of N2, and are forward ones alone, so less is lost where the products rejoin. Surfaces, chains and routes of several steps aren't counted, and can be far faster. Against 5 measured rates of silanes' and aluminium alkyls' eliminations at high pressure, the rates were off by a mean factor of 18.1 in ωB97M-V, 19.8 in PBE0-D3(BJ) and 86.0 in r²SCAN-D4. As free-energy barriers, in ωB97M-V, 8 differences between them of over 0.2 eV (0.68 on average) were 29% off, and 100% had the right sign. So ωB97M-V missed our pass mark (tenfold, with differences under 50% off and 85% right in sign). No transition metal's rate was checked, nor the slowing at low pressure. These rates aren't in the simulation.", "Ni(EtCp)2": {"fastest_at_400_°C": "Ni(EtCp)2 → NiH(EtCp) + cyclo[C(CHCH3)CHCHCHCH]", "log10 of a ceiling on the calculated channels' forward rate per second at 200, 300 and 400 °C": {"ωB97M-V": [-12.8, -8.1, -4.6], "PBE0-D3(BJ)": [-11.4, -7.0, -3.7], "r²SCAN-D4": [-8.5, -4.0, -0.8], "ωB97M(2)": [-11.2, -6.0, -2.4]}}, "SiH3CH3": {"fastest_at_400_°C": "SiH3CH3 → SiHCH3 + H2", "doubts": ["This molecule is one of the check's. At 915 °C and high pressure, ωB97M-V's rate for single molecules is 1.8 times too slow."], "log10 of the calculated channels' forward rate per second at 200, 300 and 400 °C": {"ωB97M-V": [-14.1, -9.2, -5.7], "PBE0-D3(BJ)": [-12.9, -8.2, -4.9], "r²SCAN-D4": [-12.6, -7.9, -4.7], "ωB97M(2)": [-15.1, -10.0, -6.4], "CCSD(T)": [-14.6, -9.5, -6.0]}}}}, "simulated_growth": {"about": "Simulated every 25 °C. Growth is the metal's atoms a nm² in the last cycle, and counts from 0.15. It's unlimited, as in chemical vapour deposition, if it's over 30 or if a dose of the precursor by itself still deposits over a quarter as much after 200 to 1,900 s of it, on the shared steps, which lack any traps or routes that this cycle's add. That deposit may then still be changing, by tenfold or more. What one reactant deposits otherwise is named at about that share, and etching is a net loss of the metal. Such rates assume an endless supply of gas. Self-limited growth needn't be saturated, since the cycle may clear the residues that stop a reactant by itself. A window is where growth is self-limited, the metal's share of the deposit is within 9 at.% of the film's, the precursor doesn't go on depositing with its residues, and no foreign solid is named. One is named only if it's favoured at the end of every dose (in unlimited growth, of the precursor's), among the elements and the incomplete set of compounds, nearly all binary, that were calculated. The face also has to hold over one atom a nm² of each of its foreign elements, even if only in whole ligands, so a solid may be favoured within a window too. Of several, the one that gains most for each of its atoms is named, though another may be more stable. All four functionals put every checked deposition from a halide, a carbonyl or RuO4 too far uphill, by about half of its enthalpy's mean size, so a lack of growth, or etching, may be false even where they agree.", "doubt": "Any metal from the precursor by itself grows at this compound face's rates, though it would soon cover the face, so such growth may be false. The precursor's carbon has no sink in the model's main runs, so any that stays shuts the face, and limits the growth by assumption. A lack of deposition by the precursor alone, or a window's upper end, is therefore no sign that it's stable. In the other limit, if its carbon can also become graphite with no barrier, which may be too easy, the precursor alone first goes on depositing at 325 °C in rev-vdW-DF2. Only bare C atoms and chains become graphite, so any other fragments can jam the face, and delay that by over 100 K.", "rev-vdW-DF2": {"outcomes": {"50 °C": "no growth of NiSi", "75 °C": "no growth of NiSi, with solid SiC favoured", "100 to 400 °C": "no growth of NiSi, with solid C favoured", "425 to 550 °C": "no growth of NiSi, with solid SiC favoured", "575 to 600 °C": "no growth of NiSi, with solid SiC favoured; the precursor by itself deposits more if its residues can form Ni3C (which is unstable to its elements at 300 °C, and so stands for an impure film)", "625 to 650 °C": "no growth of NiSi, with solid C favoured; the precursor by itself deposits more if its residues can form Ni3C (which is unstable to its elements at 300 °C, and so stands for an impure film)"}, "°C": [100, 150, 200, 250, 300, 350, 400], "Ni in a cycle": [0.0064, 0, 0.08, 0, 0, 0, 0], "Si in a cycle": [0, 0, 0.04, 0, 0.019, 0, 0], "Ni from the precursor alone, with no sink for its carbon": [0.018, 0.018, 0.013, 0, 0.075, 0.55, 3.0], "Ni from the precursor alone, if its residues can form solids, and its carbon graphite, with no barrier": [0.018, 0.018, 0.013, 0, 0.075, 0.55, 3.0], "still_changing_in_the_last_cycle": "150 and 325 °C", "earlier_cycles_that_did_grow_where_the_last_doesn't,_if_ten_or_more": {"150 °C": 22, "175 °C": 13, "225 °C": 35}, "C left in broken ligands by its first dose": [15, 16, 17, 17, 17, 17, 16], "at_400_°C_where_the_cycles_give_no_growth": {"left_on_each_nm2": {"Si*": 13, "cyclo[C(CCH)CCHCHCH]*": 1.9, "cyclo[C(CCH2)CCCHCH]*": 0.59, "cyclo[C(C)CCHCHCH]*": 0.19}}}, "r²SCAN+rVV10": {"outcomes": {"50 to 75 °C": "no growth of NiSi", "100 to 125 °C": "no growth of NiSi, with solid SiC favoured", "150 to 350 °C": "no growth of NiSi, with solid C favoured", "375 to 475 °C": "no growth of NiSi, with solid SiC favoured", "500 to 650 °C": "no growth of NiSi, with solid SiC favoured; the precursor by itself deposits more if its residues can form Ni3C (which is unstable to its elements at 300 °C, and so stands for an impure film)"}, "°C": [100, 150, 200, 250, 300, 350, 400], "Ni in a cycle": [0, 0.0069, 0.055, 0, 0, 0, 0], "Si in a cycle": [0, 0, 0.021, 0, 0.026, 0, 0], "Ni from the precursor alone, with no sink for its carbon": [0, 0.013, 0.01, 0.0056, 0.027, 0.026, 0.13], "Ni from the precursor alone, if its residues can form solids, and its carbon graphite, with no barrier": [0, 0.013, 0.01, 0.0056, 0.027, 0.026, 0.13], "still_changing_in_the_last_cycle": "225 and 375 °C", "earlier_cycles_that_did_grow_where_the_last_doesn't,_if_ten_or_more": {"225 °C": 61, "250 °C": 22}, "C left in broken ligands by its first dose": [17, 14, 16, 17, 17, 17, 17], "at_400_°C_where_the_cycles_give_no_growth": {"left_on_each_nm2": {"Si*": 13, "CHCHC*": 1.7, "cyclo[C(CCH2)CCCHCH]*": 1.3, "CHCC*": 0.37}, "most_limiting_step": "C2H2* → C2H2(g), in the dose and purge of SiH3CH3. Its barrier on the bare face is 3.17 eV. Made ten times faster both ways, it raises the growth a few cycles later from 0.0011 to 0.0044, the most of 22 tried that pile up no residue. Over the last 20 of 200 more cycles the mean growth is 0.0024 with that haste, and 0.00079 without."}}, "optB88-vdW": {"outcomes": {"50 to 75 °C": "no growth of NiSi", "100 °C": "no growth of NiSi, with solid SiC favoured", "125 to 400 °C": "no growth of NiSi, with solid C favoured", "425 to 650 °C": "no growth of NiSi, with solid SiC favoured"}, "°C": [100, 150, 200, 250, 300, 350, 400], "Ni in a cycle": [0.014, 0, 0.016, 0, 0, 0, 0], "Si in a cycle": [0, 0, 0, 0, 0.0097, 0, 0], "Ni from the precursor alone, with no sink for its carbon": [0.023, 0.0077, 0, 0.028, 0.24, 1.7, 8.6], "Ni from the precursor alone, if its residues can form solids, and its carbon graphite, with no barrier": [0.023, 0.0077, 0, 0.028, 0.24, 1.7, 8.6], "still_changing_in_the_last_cycle": "125, 200, 250, 550 and 600 °C", "earlier_cycles_that_did_grow_where_the_last_doesn't,_if_ten_or_more": {"150 °C": 19, "225 °C": 11, "250 °C": 79}, "C left in broken ligands by its first dose": [16, 14, 17, 17, 17, 17, 16], "at_400_°C_where_the_cycles_give_no_growth": {"left_on_each_nm2": {"Si*": 13, "cyclo[C(CCH)CCHCHCH]*": 1.9, "cyclo[C(CCH2)CCCHCH]*": 0.66}}}, "RPBE": {"outcomes": {"50 to 650 °C": "no growth of NiSi"}, "°C": [100, 150, 200, 250, 300, 350, 400], "Ni in a cycle": [0, 0, 0, 0.0058, 0.013, 0, 0], "Si in a cycle": [0, 0, 0, 0.0073, 0.016, 0.021, 0.052], "Ni from the precursor alone, with no sink for its carbon": [0, 0, 0, 0, 0, 0, 0], "Ni from the precursor alone, if its residues can form solids, and its carbon graphite, with no barrier": [0, 0, 0, 0, 0, 0, 0], "still_changing_in_the_last_cycle": "325, 425 and 500 °C", "C left in broken ligands by its first dose": [0, 0, 0, 0, 0, 0, 0], "at_400_°C_where_the_cycles_give_no_growth": {"left_on_each_nm2": {"Si*": 2.6, "C*": 0.089, "C2*": 0.074, "Ni*": 0.063}, "most_limiting_step": "Ni(EtCp)2* → Ni(cyclo[C(CHCH3)CHCHCHCH])(EtCp)* + H*, in the dose and purge of Ni(EtCp)2. Its barrier on the bare face is 0.81 eV. Made ten times faster both ways, it raises the growth a few cycles later from 0.0017 to 0.013, the most of 15 tried that pile up no residue. Over the last 20 of 200 more cycles the mean growth is 0.013 with that haste, and 0.0013 without."}}, "rev-vdW-DF2, if every adsorbate crowds every other": {"50 to 150 °C": "no growth of NiSi", "175 to 325 °C": "no growth of NiSi, with solid C favoured", "350 to 425 °C": "self-limited growth, off the film's composition, with solid C favoured", "450 °C": "no growth of NiSi", "475 to 600 °C": "no growth of NiSi, with solid C favoured", "625 to 650 °C": "no growth of NiSi"}}, "one_simulated_cycle": {"about": "Cycle 100 of rev-vdW-DF2's simulation at 400 °C, on each nm². Only the largest amounts are given.", "doses": [{"dose": "Ni(EtCp)2", "gases_given_off_less_taken_up": {}, "left_after_its_purge": {"Si*": 13, "cyclo[C(CCH)CCHCHCH]*": 1.9, "cyclo[C(CCH2)CCCHCH]*": 0.59, "cyclo[C(C)CCHCHCH]*": 0.19}, "change_in_solids": {}}, {"dose": "SiH3CH3", "gases_given_off_less_taken_up": {}, "left_after_its_purge": {"Si*": 13, "cyclo[C(CCH)CCHCHCH]*": 1.9, "cyclo[C(CCH2)CCCHCH]*": 0.59, "cyclo[C(C)CCHCHCH]*": 0.19}, "change_in_solids": {}}]}, "simulated_window_up_to_400_°C": {"rev-vdW-DF2": "none", "r²SCAN+rVV10": "none", "optB88-vdW": "none", "RPBE": "none", "agreement": "No functional has one.", "rev-vdW-DF2, if every adsorbate crowds every other": "none"}}